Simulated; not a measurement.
{"formula": "GeSbTe3", "space_group": "R-3", "property": "quasiparticle band gap", "method": {"name": "G₀W₀ from r²SCAN, without phonons or spin–orbit coupling, but for the values that name the coupling", "program": "dft", "known_error": "In our tests on 16 semiconductors with heavy atoms, none an oxide, G₀W₀ from r²SCAN missed the measured band gap by 0.2 eV on average without spin–orbit coupling, and by 0.13 with it."}, "notes": ["For the gap with spin–orbit coupling, each band edge is moved as the coupling moves it in r²SCAN.", "The DFT code gives the quasiparticle levels, and our own scripts extrapolate them in plane waves and k-points and interpolate them onto a denser mesh of k-points.", "Coordinates of k are in the reciprocal axes of the conventional cell.", "The remaining notes are on the crystal's structure and ground state.", "The ground state's two gaps alone don't show whether spin–orbit coupling has inverted the bands."], "structure": {"cell": {"a": 7.268, "c": 21.449}, "sites": [["Ge", "6c", 0, 0, 0.056], ["Sb", "6c", 0, 0, 0.3337], ["Te", "18f", 0.0023, 0.342, 0.9079]], "relaxed_in": "r²SCAN+rVV10", "starting_structure": "a guess, made by putting other elements into another crystal's structure, and relaxing or resizing it with learned potentials"}, "values": {"band_gap_eV": 0.58, "gap_type": "direct", "valence_top_at": "zone-boundary point k = (0, 0, 1.5)", "conduction_bottom_at": "zone-boundary point k = (0, 0, 1.5)", "least_direct_gap_eV": 0.58, "numerical_error_eV": 0.06, "quasiparticle_weight_at_valence_top": 0.75, "quasiparticle_weight_at_conduction_bottom": 0.76, "gap_between_the_same_states_in_r²SCAN_eV": 0.38, "gap_between_the_same_states_with_bare_exchange_eV": 3.9, "band_gap_with_spin_orbit_eV": 0.41, "least_direct_gap_with_spin_orbit_eV": 0.41}, "ground_state": {"method": "r²SCAN+rVV10", "program": "dft", "energy_above_hull_meV_per_atom": 0, "band_gap_eV": 0.35, "band_gap_with_spin_orbit_eV": 0.2, "magnetic_order": "none"}, "notes_on_the_results": {"notes": ["G₀W₀ starts from r²SCAN without rVV10, whose gap on this structure is 0.37 eV.", "On 32 k-points, with the screening and the empty bands cut off at 100 eV, G₀W₀'s gap is an unconverged 0.60 eV. Extrapolating the mesh, from 16 and 32 points, changes that by −0.03 eV. Extrapolating the basis, by runs with harder PAW files and cutoffs of up to 260 eV on a coarser mesh, and by a remainder that is fitted to higher cutoffs in small cells, changes it by +0.01 eV. The numerical error is about ±0.06 eV, mostly from the basis.", "With the coupling, r²SCAN's least direct gap is 0.21 eV. Its bands are taken not to be inverted, since the states on the gap's two sides don't exchange their weights on the elements.", "The remaining notes are on the crystal's structure and ground state.", "An estimate puts this formula's other structure higher. It rests on a stored DFT result in the DFT code's r²SCAN+D4, shifted by a fit to the scale of the DFT code's r²SCAN+rVV10. Only the shift depends on a structure that a learned potential relaxed."]}, "run_times": {"this_property": ["G₀W₀@r²SCAN quasiparticle energies with their ground state, 3 runs (10 atoms): from 22 s (4 k-points, 820 bands, 100 eV screening cutoff) to 42 s (4 k-points, 882 bands, 105 eV screening cutoff) on 4 vCPUs, summing to 99 s.", "G₀W₀@r²SCAN quasiparticle energies with their ground state, 3 runs (10 atoms): from 8 s (16 k-points, 820 bands, 100 eV screening cutoff) to 24 s (4 k-points, 1,657 bands, 165 eV screening cutoff) on 16 vCPUs (AMD EPYC), summing to 47 s.", "G₀W₀@r²SCAN quasiparticle energies with their ground state (10 atoms, 4 k-points, 3,197 bands, 260 eV screening cutoff): 27 s on 60 vCPUs (AMD EPYC).", "r²SCAN+rVV10 single point with band energies, 2 runs (10 atoms, 81 k-points): 9 s (bands at 2 k-points) and 10 s (bands at 1 k-point) on 4 vCPUs (AMD EPYC).", "r²SCAN single point, 2 runs (10 atoms): 8 s (32 k-points) and 15 s (5×5×5 k-mesh) on 4 vCPUs (AMD EPYC).", "r²SCAN single point with band energies (10 atoms, 81 k-points, bands at 90 k-points): 10 s on 16 vCPUs (AMD EPYC).", "r²SCAN single point with band energies, 7 runs (10 atoms): from 11 s (81 k-points, bands at 14 k-points) to 21 s (81 k-points, bands at 30 k-points) on 4 vCPUs, summing to 1.8 min.", "r²SCAN+SOC single point with band energies, 2 runs (10 atoms, 4×4×4 k-mesh): 12 s (bands at 7 k-points) and 14 s (with a search for the band edges over many further k-points) on 16 vCPUs (AMD EPYC).", "Together these used 66 vCPU-minutes."]}}